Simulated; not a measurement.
{"formula": "RuAs", "space_group": "Pnma", "property": "surface energy and work function", "of": {"face": "(1 0 0)", "termination": "half a plane of Ru, with As at 1.11 Å beneath it as cut"}, "method": {"name": "r²SCAN on a slab", "program": "dft", "known_error": "In our r²SCAN tests on four faces of Fe and Ni, work functions were 0.25 to 1.0 eV too low, and Fe's mean surface energy matched measurement; other magnets' are untested."}, "notes": ["The slab was started in the crystal's magnetic order, and no other was tried at the face.", "The surface stress is rough: in our test on one face of a metal, it went from 0.8 to 1.9 N/m with the mesh and the thickness.", "The moments are sizes, for each element's outermost atoms, however deep those lie. Each is within a sphere whose radius is about 0.4 of its atom's shortest bond, so a change in that bond at the face changes the value by that alone.", "The cut leaves half of one plane on each side, and a face that ends in a whole plane can have very different values.", "The cut breaks 28.3 Ru–As (2.57 to 2.58 Å) and 18.8 Ru–Ru (2.93 to 3.09 Å) bonds per nm², for the two new faces together.", "The slab is bare and stoichiometric. A learned potential (PET-OMat) chose its cut and starting positions, from which r²SCAN relaxed it. A reconstruction may have been missed, and no other thickness was tried.", "The remaining notes are on the crystal's structure and ground state.", "r²SCAN can give a metal moments that are too large, or that the real one lacks, and can choose the wrong order."], "caution": "The crystal's structure or ground state is in some doubt; see the notes after the results.", "structure": {"cell": {"a": 5.735, "b": 3.345, "c": 6.346}, "sites": [["Ru", "4c", 0.0028, 0.25, 0.2044], ["As", "4c", 0.3037, 0.25, 0.9304]], "relaxed_in": "r²SCAN", "starting_structure": "a calculated one from the Materials Project", "slab": {"atoms": 16, "thickness_A": 11.5, "surface_cell": {"a": 3.34, "b": 6.35, "gamma": 90.0}}}, "values": {"surface_energy_J_per_m2": 2.04, "work_function_eV": 3.65, "tensile_surface_stress_averaged_over_directions_N_per_m": 0.9, "outer_atoms_move_out_from_slab_middle_A": {"Ru": -0.18}, "moment_within_spheres_of_topmost_atoms_μB": {"Ru": 0.27}, "their_moment_within_spheres_in_the_crystal_μB": {"Ru": 0.32}}, "ground_state": {"method": "r²SCAN", "program": "dft", "energy_above_hull_meV_per_atom": 32, "magnetic_order": "antiferromagnetic"}, "notes_on_the_results": {"notes": ["Another cut of this face gives 2.05 J/m², as the mean of its two sides.", "The remaining notes are on the crystal's structure and ground state.", "The ground state leaves out spin–orbit coupling, which is strong on Ru, and can change or remove the moments, and with them the order and any gap."]}, "run_times": {"this_property": ["The learned potential PET-OMat, first guess at the structure, which DFT may not use (8 atoms): 8 s on 4 vCPUs (AMD EPYC).", "The learned potential PET-OMat, screening and relaxations of candidate slabs, 4 runs (at most 96 atoms): from 38 s (1 face) to 3.4 min (13 faces) on 16 vCPUs (AMD EPYC), summing to 5.5 min.", "r²SCAN relaxation in a fixed cell, 4 runs (spin-polarised, cell with vacuum): from 77 s (16 atoms, 66 k-points, 5 steps) to 6.6 min (32 atoms, 42 k-points, 8 steps) on 16 vCPUs (AMD EPYC), summing to 14 min.", "r²SCAN single point, 7 runs (spin-polarised): from 36 s (8 atoms, 1,836 k-points) to 3.3 min (32 atoms, 90 k-points, cell with vacuum) on 16 vCPUs (AMD EPYC), summing to 13 min.", "Together these used 8.5 vCPU-hours.", "These runs were for 4 cuts of its faces together."]}}